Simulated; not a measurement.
{"formula": "Dy2O2S", "space_group": "P-3m1", "property": "orbital make-up of the electronic states", "method": {"name": "r²SCAN, with Löwdin's projections of the states", "program": "our DFT code", "known_error": "In our tests on 61 crystals, our DFT code and VASP agreed within 0.05 eV on a centre and 1 point on a share nine times in ten, but another choice of orbitals often changes a share by 10 to 60% of itself, and typically moves a centre by 0.1 eV, or by 0.3 for an early metal's d and 0.7 for a metal's p."}, "notes": ["Our DFT code projects the states on free atoms' orbitals, made orthogonal by Löwdin's method, and our own script averages over energy, so counts and shares are approximate.", "A shell's centre is the mean energy of the middle 80% of its filled states, over all its element's atoms, and its marks are the means around their 10% and 90% points. Its count includes its share of the bonds, so a formally empty shell has one too.", "What a shell has below the lowest energy that is counted, as in the 2s bands of N, O and F, is left out, so its count can be short.", "Energies are from the valence-band top, and states are counted down to −12 eV. A shell may have gaps between its marks, so its centre is a mean and needn't be a level. Weight in a distant band can pull a mark far out, and the centre too.", "The shares of the highest filled and the lowest empty state are means over any states that are degenerate with them. Those within 0.3 eV can differ, since a flatter band nearby can outweigh that state.", "The rest of the states lies in shells that aren't named, such as most elements' outer s, or in no orbital, as between the atoms. Most metals' empty p shells aren't projected on, so their neighbours' counts and shares take in part of that weight.", "The d shell of Dy is wide enough to take in part of the neighbours' states, so its weight in the filled states can be too high.", "The remaining notes are on the crystal's structure and ground state.", "Dy is calculated as trivalent, with its 4f electrons held in the core, so their moment and levels are left out. Its PAW file is pslibrary's, regenerated with an added f projector that was set by agreement with VASP.", "The gap in r²SCAN is usually too narrow, but the 4f levels that are left out, above all Pr's and Tb's, can really lie inside a wide gap, and make the real one narrower still."], "caution": "The crystal's structure or ground state is in some doubt; see the notes after the results.", "structure": {"cell": {"a": 3.786, "c": 6.583}, "sites": [["Dy", "2d", "1/3", "2/3", 0.283], ["O", "2d", "1/3", "2/3", 0.6289], ["S", "1a", 0, 0, 0]], "relaxed_in": "r²SCAN", "starting_structure": "a calculated one from the Materials Project"}, "values": {"filled_shells": {"Dy 5d": {"electrons_per_atom": 1.4, "centre_eV": -2.99, "lower_mark_eV": -6.8, "upper_mark_eV": -1.3}, "O 2p": {"electrons_per_atom": 4.9, "centre_eV": -2.69, "lower_mark_eV": -3.8, "upper_mark_eV": -1.2}, "S 3p": {"electrons_per_atom": 4.8, "centre_eV": -1.54, "lower_mark_eV": -3.3, "upper_mark_eV": -0.5}}, "shares_within_0.3_eV_of_the_valence_band_top_percent": {"S 3p": 80, "O 2p": 12, "Dy 5d": 6, "the rest": 1}, "shares_within_0.3_eV_of_the_conduction_band_bottom_percent": {"Dy 5d": 85, "O 2p": 10, "S 3p": 1, "the rest": 5}, "shares_of_the_highest_filled_state_percent": {"S 3p": 86, "O 2p": 10, "Dy 5d": 2, "the rest": 1}, "shares_of_the_lowest_empty_state_percent": {"Dy 5d": 88, "O 2p": 8, "the rest": 5}}, "ground_state": {"method": "r²SCAN", "program": "our DFT code", "energy_above_hull_meV_per_atom": 0, "magnetic_order_without_4f_moments": "none"}, "notes_on_the_results": {"notes": ["The remaining notes are on the crystal's structure and ground state.", "Learned potentials relaxed some other structures of this formula and put them higher, and DFT didn't calculate them, so one may still be lower."]}, "run_times": {"this_property": ["Our DFT code, r²SCAN single point with density of states (5 atoms, 256 k-points, 2,601-point k-mesh for the density of states): 13 s on 4 vCPUs (AMD EPYC)."]}}